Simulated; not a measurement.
{"step": "TiCl2* + H* → TiCl* + HCl*", "face": "C54-TiSi₂(131)", "about": "Part of a network of reactions for the thermal atomic layer deposition of TiSi2 on itself. The slab was cut from the crystal at rev-vdW-DF2's lattice (a = 4.805, b = 8.267, c = 8.541 Å), and is 7.5 Å thick, with its lowest 50% of atoms held and Si and Ti outermost. In rev-vdW-DF2 its surface energy is 10% above that of the lowest face that was tried, (111), at chemical potentials midway between those of the film's equilibria with its two neighbouring solids. In rev-vdW-DF2's tests of this slab with Cl, CO and an adatom, a finer k-mesh than the energies' moved an energy of adsorption by up to 0.01 eV (0.8%), a wider cell (where the site was the same) by 0.008 eV (0.5%), and more held layers by 0.01 eV (0.7%), where the percentages are of those energies' mean size. By rev-vdW-DF2's static energies this ending would take up more Si even at the film's Si-poor limit, so a lone fragment here binds to a face that would probably be partly covered. The film is taken to be this form of the crystal, though it may grow in another, or be amorphous.", "method": "Plane-wave PAW DFT in our DFT code. rev-vdW-DF2 made the structures and vibrations, from starts that learned potentials proposed, and r²SCAN+rVV10, optB88-vdW and RPBE are single points on those structures. optB88-vdW is close kin to rev-vdW-DF2, so their agreement shows little, and RPBE has no dispersion, so it binds large fragments too weakly. A star marks what is adsorbed. Each fragment is alone in its cell on a clean face, where a film that grows is crowded and rough. Energies are electronic, with no zero-point energy unless they say so. The slab is Ti24Si48, with its lowest 36 atoms held, in a cell of 1.11 nm² by 22.5 Å, with a dipole correction. Its k-mesh is 2×2 shifted for structures and 3×3 shifted for energies, which are extrapolated from a Gaussian smearing of 0.2 eV. Each energy had a search for lower electronic states. rev-vdW-DF2's also tested for a magnet, and the other methods have spin only where it found one. Wavenumbers are with the slab held still, so by the reduced mass the stretch of a bond to one of its atoms is too low, by up to about half where that atom is much the lighter. Reactants and products are each at their lowest found, and apart, from runs that aren't among those timed here. Atoms count as bonded within 1.22 times the sum of their covalent radii plus 0.1 Å, and hollows of different stacking aren't told apart.", "search": "The learned potential PET-MAD began 36 scans and 80 guesses with the bonds half made, and refined the lowest. DFT tried 1 of the lowest paths, and a lower one may exist. Moves between sites and conformers are taken to be faster than the step. One calculator jumped between all these structures, which is the likely cause of any warning on its trajectory's energy.", "known_errors": ["Against 15 barriers of small molecules on Ru, Rh, Ir and NiAl, derived from measurements (three are those of functionals that match molecular beams, one of them RPBE), the mean absolute error was 0.41 eV (46% of the mean size) in rev-vdW-DF2, 0.50 (55%) in r²SCAN+rVV10, 0.35 (39%) in optB88-vdW and 0.16 (18%) in RPBE. On average rev-vdW-DF2 put the 7 from the gas 0.56 eV (77%) too low, the 5 splittings on the surface 0.29 eV (31%) too low and the 3 recombinations 0.28 eV (22%) too high. In rev-vdW-DF2, 29 differences between them of over 0.2 eV (0.87 on average) were 58% off, and 86% had the right sign. So rev-vdW-DF2 missed our pass mark (0.2 eV and 25%, with differences under 50% off and 85% right in sign). RPBE met it. Trends between faces are barely tested. No measured case had a halogen, a precursor or a large ligand, or was on Mo or a silicide.", "In all 26 whole reactions that were checked against tabulated enthalpies (of metal halides, carbonyls and RuO₄), all four methods put the way from the gaseous precursor to the film too far uphill, by a mean 1.6 to 1.9 eV a molecule (47% to 57% of the mean size). Their spread doesn't show this error, and how it's shared among the steps is unknown.", "A random 162 steps were searched again on PET-MAD alone, about three times as hard and from another seed. In rev-vdW-DF2 its top was over 0.1 eV lower (about 14% of a typical barrier) in 24, and that much higher in 11. Only 10 of the lower ones were converged saddles that lead to the products, and those were at most 0.5 eV lower.", "As a test of the program alone, VASP made r²SCAN+rVV10 single points on the same structures for 1099 steps of smaller fragments without spin. Its barriers differed from our DFT code's by a mean 0.004 eV (0.6% of their mean size), and by at most 0.03."], "outcome": "The top is a saddle that was converged on DFT's forces, with a negative curvature along its mode. DFT relaxations from its two sides gave the structures before and after it. Those could stop at 0.05 eV/Å, so either may be a shelf and no true minimum. The saddle's mode hardly changes the reacting Ti–Cl or Cl–H distance, so it's mainly another motion, such as a turn, a slide or an approach to the slab.", "top_above_the_reactants_eV": {"rev-vdW-DF2": 2.94, "r²SCAN+rVV10": 3.02, "optB88-vdW": 3.0, "RPBE": 2.84, "range": "0.18 eV, 6% of their mean size (0.08 eV without RPBE)"}, "rates": {"about": "By transition-state theory, at kT/h over the highest in free energy of the top and the two sides, with no tunnelling, diffusion or count of equivalent paths. Where two fragments meet, a constant is per site, and is to be multiplied by both coverages. The adsorbate's atoms vibrate harmonically on a rigid slab, with imaginary modes and those under 50 cm⁻¹ raised to that, which understates the entropy of what is loosely bound.", "°C": [200, 300, 400], "forward": {"rev-vdW-DF2_zero_point_change_to_the_top_eV": -0.04, "rev-vdW-DF2_prefactor_over_the_top_at_300_°C_per_s": "5.6e+13", "log10_rate_constant_per_s": {"rev-vdW-DF2": [-17.2, -11.8, -7.9], "r²SCAN+rVV10": [-18.1, -12.4, -8.5], "optB88-vdW": [-17.9, -12.3, -8.3], "RPBE": [-16.2, -10.9, -7.1], "range": [1.9, 1.5, 1.4], "range_without_RPBE": [0.9, 0.6, 0.6]}}}, "in_rev-vdW-DF2": {"apart": {"TiCl2*": "Ti to 3 Si and 2 Ti; Cl to 1 Ti (×2)", "H*": "H to 2 Ti", "TiCl*": "Ti to 4 Si and 2 Ti; Cl to 1 Ti"}, "along_the_path": {"before": {"eV_against_the_top_on_the_structures_mesh": -2.47, "parting_Ti1–Cl2_Å": 2.35, "forming_Cl2–H4_Å": 2.85, "bonded": "Ti to 2 Si and 3 Ti; Cl to 1 Ti (×2); H to 1 Si and 1 Ti"}, "top": {"eV_against_the_top_on_the_structures_mesh": 0.0, "parting_Ti1–Cl2_Å": 3.9, "forming_Cl2–H4_Å": 1.35, "bonded": "Ti to 2 Si and 3 Ti; Cl to 1 Ti (×2)"}, "after": {"eV_against_the_top_on_the_structures_mesh": -0.01, "parting_Ti1–Cl2_Å": 3.99, "forming_Cl2–H4_Å": 1.35, "bonded": "Ti to 2 Si and 3 Ti; Cl to 1 Ti (×2)"}}, "at_the_top": {"bonds_to_the_slab_Å": {"Ti1–Si(s)": [2.4, 2.45], "Ti1–Ti(s)": [2.9, 3.04, 3.06], "Cl2–Ti(s)": [2.69], "Cl3–Ti(s)": [2.45]}, "own_bonds_Å": {"Ti1–Cl3": 2.37, "Cl2–H4": 1.35}, "bader_charge_e": 0.16, "bader_charges_e": {"Ti1": 0.96, "Cl2": -0.41, "Cl3": -0.68, "H4": 0.29}, "work_function_eV": {"clean": 4.38, "with_it": 4.19}, "d_band_centre_of_the_bonded_atoms_when_clean_eV": 1.04, "moment_of_the_cell_μB": 0.93, "largest_move_of_a_slab_atom_Å": 0.18, "wavenumbers_cm-1": "220i 68 73 86 94 128 162 181 258 308 314 2040", "structure_Å": "Ti1 0.00 0.00 1.47; Cl2 1.41 3.50 2.46; Cl3 -2.18 -0.15 2.40; H4 1.56 4.62 1.70; Si(s) -0.55 0.59 -0.79; Ti(s) 1.93 -0.50 -0.64; Ti(s) -2.61 -0.69 0.04; Ti(s) 1.00 2.48 0.01; Si(s) -0.07 -1.98 0.02"}}, "notes": ["HCl* has no energy, as it relaxed to Cl* + H*."], "doubts": ["Some of these results are doubtful; see the notes after them."], "notes_on_the_results": {"doubts": ["No minimum was found for HCl on this face, so the barrier leaves out the products. With HCl as a gas they lie 3.11 eV above the reactants in rev-vdW-DF2, and 0.17 eV above this top, so freeing it takes at least that much more."]}, "run_times": ["a search for a fragment's poses with the learned potential PET-MAD (75 atoms): 550 s on 16 vCPUs (Intel Xeon).", "a search for a step's saddles with the learned potential PET-MAD (76 atoms): 2,634 s on 16 vCPUs (Intel Xeon).", "rev-vdW-DF2 search for a saddle and its ends in our DFT code, with the learned potential PET-MAD choosing the steps (76 atoms): 1,269 s on 16 vCPUs (AMD EPYC).", "rev-vdW-DF2 relaxation of a slab in our DFT code (72 atoms): 31 s on 16 vCPUs (AMD EPYC).", "rev-vdW-DF2 single point on a slab in our DFT code, with a search for lower electronic states, 3 runs (72 to 76 atoms): 17 to 391 s each on 16 vCPUs (AMD EPYC, Intel Xeon).", "r²SCAN+rVV10 single point on a slab in our DFT code, with a search for lower electronic states, 2 runs (72 to 76 atoms): 97 to 506 s each on 16 vCPUs (AMD EPYC, Intel Xeon).", "optB88-vdW single point on a slab in our DFT code, with a search for lower electronic states, 2 runs (72 to 76 atoms): 41 to 417 s each on 16 vCPUs (AMD EPYC, Intel Xeon).", "RPBE single point on a slab in our DFT code, with a search for lower electronic states, 2 runs (72 to 76 atoms): 38 to 132 s each on 16 vCPUs (Intel Xeon).", "rev-vdW-DF2 force constants of an adsorbate by finite differences in our DFT code (76 atoms): 361 s on 16 vCPUs (AMD EPYC)."]}